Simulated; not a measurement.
{"formula": "Cu6Au5Sb", "space_group": "Immm", "property": "electric field gradients and quadrupole couplings", "method": {"name": "r²SCAN", "program": "dft", "known_error": "In our tests on 74 crystals, 83 quadrupole couplings of various elements lay typically 10% from the measured ones, and within 25% four times in five, though small ones can be far off."}, "notes": ["Spin–orbit coupling is left out, which can move the gradients at and beside Au and Sb. In our tests it moved some heavy elements' by next to nothing, and Bi's in Bi₂Se₃ by over half."], "caution": "Some of these results are doubtful; see the notes after them.", "values": {"sites": null}, "structure": {"cell": {"a": 4.15, "b": 6.975, "c": 12.456}, "sites": [["Cu", "4g", 0, 0.2422, 0], ["Cu", "8l", 0, 0.2533, 0.331], ["Au", "2b", 0, 0.5, 0.5], ["Au", "4i", 0, 0, 0.1661], ["Au", "4j", 0.5, 0, 0.3302], ["Sb", "2c", 0.5, 0.5, 0]], "relaxed_in": "r²SCAN", "starting_structure": "a calculated one from the Alexandria database"}, "ground_state": {"method": "r²SCAN", "program": "dft", "energy_above_hull_meV_per_atom": 50, "magnetic_order": "none"}, "notes_on_the_results": {"notes": ["The gradients are for atoms at rest. Vzz is the tensor's principal value of largest size, in 10²¹ V/m², and η its asymmetry. C_Q is the size of eQVzz/h, for ¹⁹⁷Au, which has spin 3/2 and Q = +547 mb (Stone, IAEA, INDC(NDS)-0833, 2021). A site's number counts its element's sites in the structure's order. None is given as a value, since a gradient at Au didn't settle.", "At Au1, Vzz = +13.5 along b and η = 0.22, so ¹⁹⁷Au has C_Q = 178 MHz and its NQR line at 89.8 MHz.", "At Au2, Vzz = +6.88 along b and η = 0.01, so ¹⁹⁷Au has C_Q = 91.0 MHz and its NQR line at 45.5 MHz. A coarser mesh of k-points changes it by 6%.", "The gradient at Au3 didn't settle, since its Vzz of about +0.45 changes by 0.37 on a coarser mesh of k-points.", "By Löwdin's projections, Au1's d orbitals hold 9.77 electrons, and dxy + dx²−y² − (dxz + dyz)/2 − dz² is −0.01, with z along the axis of Vzz; Au2's d orbitals hold 9.77 electrons, and dxy + dx²−y² − (dxz + dyz)/2 − dz² is −0.01, with z along the axis of Vzz. These counts move charge from anions to cations, so they compare only between sites with like neighbours, and to about 0.03 electron. A positive imbalance makes Vzz more positive, but uneven p orbitals, which aren't counted, often outweigh it.", "Vzz at other sites: Cu1 −1.43, Cu2 +1.72, Sb −7.13.", "At another element's site that isn't called unsure, a coarser mesh of k-points may change the gradient by up to a quarter, or by 0.04 × 10²¹ V/m² where it is small."]}, "run_times": {"this_property": ["r²SCAN single point with electric field gradients (12 atoms, 1,080 k-points, 800 eV cutoff): 36 s on 16 vCPUs (AMD EPYC).", "r²SCAN single point with electric field gradients (12 atoms, 480 k-points, 800 eV cutoff): 3.1 min on 4 vCPUs (Intel Xeon).", "r²SCAN single point (12 atoms, 480 k-points): 94 s on 4 vCPUs (Intel Xeon).", "Together these used 28 vCPU-minutes."]}}